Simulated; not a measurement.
{"formula": "Y5ScAu6", "space_group": "Immm", "property": "Mössbauer parameters", "of": {"nucleus": "197Au"}, "method": {"name": "r²SCAN", "program": "dft", "known_error": "Those of linear gold(I) were 11 to 38% too small, and those of square-planar gold(III) up to 1.9 mm/s off, most of all where the measured one is near zero."}, "notes": ["Spin–orbit coupling is left out, which can move the gradients at and beside Au. In our tests it moved some heavy elements' by next to nothing, and Bi's in Bi₂Se₃ by over half.", "The line was fitted to shifts from −1.47 to +2.45 mm/s, so one outside that range may be further off."], "caution": "Some of these results are doubtful; see the notes after them.", "values": {"sites": {"Au1": {"isomer_shift_mm_per_s": null, "quadrupole_splitting_mm_per_s": 0.33, "Vzz_1e21_V_per_m2": 2.97, "asymmetry": 0.48, "Vzz_axis": "along c"}, "Au2": {"isomer_shift_mm_per_s": null, "quadrupole_splitting_mm_per_s": -0.29}}}, "structure": {"cell": {"a": 5.016, "b": 7.115, "c": 15.065}, "sites": [["Y", "2a", 0, 0, 0], ["Y", "4i", 0, 0, 0.3304], ["Y", "4j", 0.5, 0, 0.1648], ["Sc", "2d", 0.5, 0, 0.5], ["Au", "4h", 0, 0.2297, 0.5], ["Au", "8l", 0, 0.2616, 0.1598]], "relaxed_in": "r²SCAN", "starting_structure": "a calculated one from the Alexandria database"}, "ground_state": {"method": "r²SCAN", "program": "dft", "energy_above_hull_meV_per_atom": 43, "magnetic_order": "none"}, "notes_on_the_results": {"notes": ["The parameters are for atoms at rest. Velocities are for the γ ray of 77.3 keV. The splitting has the sign of eQVzz, for the ground level's tabulated quadrupole moment Q of +547 mb (Stone, IAEA, INDC(NDS)-0833, 2021). A site's number counts its element's sites in the structure's order.", "At Au1 the isomer shift comes out as +5.47 mm/s.", "At Au1, a coarser mesh of k-points changes the quadrupole splitting by 0.03 mm/s.", "At Au2 the isomer shift comes out as +6.06 mm/s.", "At Au2, a coarser mesh of k-points changes the quadrupole splitting by 0.08 mm/s.", "So its gradient, in 10²¹ V/m², isn't given as a value: Vzz = −2.50 at 34° to its shortest bond (to Sc) and η = 0.82.", "By Löwdin's projections in the DFT code, Au1's d orbitals hold 9.60 electrons, and dxy + dx²−y² − (dxz + dyz)/2 − dz² is +0.01, with z along the axis of Vzz; Au2's d orbitals hold 9.60 electrons, and dxy + dx²−y² − (dxz + dyz)/2 − dz² is 0.00, with z along the axis of Vzz. These counts move charge from anions to cations, so they compare only between sites with like neighbours, and to about 0.03 electron. A positive imbalance makes Vzz more positive, but uneven p orbitals, which aren't counted, often outweigh it.", "The isomer shift is against a source in Pt, from the density at the nucleus by a straight line that is fitted to the measured shifts of 12 sites. It misses those by nearly a fifth of their range, so the shift isn't given as a value."]}, "run_times": {"this_property": ["r²SCAN single point with electric field gradients (12 atoms, 648 k-points): 63 s on 4 vCPUs (Intel Xeon).", "r²SCAN single point with electric field gradients on a coarser k-mesh as a check (12 atoms, 320 k-points): 46 s on 4 vCPUs (Intel Xeon).", "r²SCAN single point (12 atoms, 320 k-points): 44 s on 4 vCPUs (AMD EPYC).", "Together these used 10 vCPU-minutes."]}}